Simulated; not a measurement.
{"formula": "TlAsS2", "space_group": "P2_1/c", "property": "relaxed structure and ground state", "method": {"name": "SCAN", "program": "VASP 6.6.1", "in_general": "The crystal is relaxed with density functional theory in VASP, a plane-wave PAW code, using SCAN, a meta-GGA functional, with spin. DFT starts from a learned potential's guess (PET-MAD or PET-OMat) where that lies near the starting structure, and from the starting structure too where the guess goes far. A few collinear magnetic orders are tried wherever a moment survives, and the relaxation keeps the starting symmetry unless such an order lowers it. All this is at 0 K, for perfectly ordered crystals, without zero-point energy, spin–orbit coupling, a Hubbard U or long-range dispersion forces. VASP gives the energies, forces and stresses, and our own optimiser moves the atoms and the cell, with the stress corrected for the finite cutoff.", "caveats": ["Spin–orbit coupling, which is left out, may narrow this gap. In our tests on 202 insulators with thallium, pooled over methods from PBE and r²SCAN to hybrids and G₀W₀, it took 0.15 eV off the gap in the median, and up to 1.0."]}, "values": {"volume_Å3_per_atom": 26.73, "density_g_per_cm3": 5.33, "formation_energy_eV_per_atom": -0.327, "band_gap_eV": 1.87, "least_direct_gap_eV": 1.95, "magnetic_order": "none"}, "structure": {"cell": {"a": 6.176, "b": 11.447, "c": 12.513, "beta": 104.8}, "sites": [["Tl", "4e", 0.1603, 0.1814, 0.0558], ["Tl", "4e", 0.2665, 0.5596, 0.8954], ["As", "4e", 0.2272, 0.6638, 0.1968], ["As", "4e", 0.4636, 0.0909, 0.8611], ["S", "4e", 0.1904, 0.5602, 0.6498], ["S", "4e", 0.2708, 0.0379, 0.6823], ["S", "4e", 0.2813, 0.6837, 0.3753], ["S", "4e", 0.4237, 0.2106, 0.3295]], "relaxed_in": "SCAN", "starting_structure": "a measured one from the Crystallography Open Database", "before_relaxation": {"space_group": "P2_1/c", "cell": {"a": 6.114, "b": 11.313, "c": 12.296, "beta": 104.21}, "sites": [["Tl", "4e", 0.1628, 0.1879, 0.0523], ["Tl", "4e", 0.2644, 0.5557, 0.8989], ["As", "4e", 0.227, 0.6649, 0.1948], ["As", "4e", 0.466, 0.0863, 0.8647], ["S", "4e", 0.188, 0.557, 0.651], ["S", "4e", 0.271, 0.039, 0.683], ["S", "4e", 0.285, 0.689, 0.378], ["S", "4e", 0.425, 0.212, 0.333]]}}, "measured": ["Measured at an unlisted temperature: a = 6.114 Å, b = 11.313 Å, c = 12.296 Å and β = 104.21° (Balić-Žunić et al., Neues Jahrbuch für Mineralogie, Abhandlungen 168, 213, 1995; COD 9011731). The relaxed volume is 3.7% larger. In the measured cell, the relaxed fractional coordinates put every atom within 0.09 Å of its measured place."], "notes_on_the_results": {"notes": ["Relaxed TlAsS₂: space group P2_1/c, 32 atoms in the primitive cell, 26.73 Å³ per atom, 5.33 g/cm³", "Neighbours: Tl1 has 6 S at 2.99 to 3.57 Å [1 more S at 3.81 Å]. Tl2 has 5 S at 2.95 to 3.41 Å and 1 Tl at 3.63 Å [1 more S at 3.75 Å]. As1 and As2 have 3 S at 2.18 to 2.34 Å [AsS₃ trigonal pyramid]. S1 and S3 have 1 As at 2.18 to 2.20 Å and 3 Tl at 2.95 to 3.33 Å. S2 has 2 As at 2.33 and 2.34 Å (103° apart) and 3 Tl (1 at 3.22, 1 at 3.25 and 1 at 3.57 Å). S4 has 2 As at 2.31 and 2.33 Å (101° apart) and 2 Tl at 3.41 Å. The shortest Tl–As distance is 3.58 Å.", "DFT ends in this structure both from the starting structure and from a learned potential's guess.", "Formation energy: −0.327 eV per atom, from hcp Tl (space group P6_3/mmc), grey As (space group R-3m) and orthorhombic S₈ (space group Fddd).", "Magnetism: no moments survive from a start with parallel spins.", "Band gap (SCAN): 1.87 eV, indirect, from a point near k = (0.42, 0, −0.47) to Γ. The least direct gap is 1.95 eV, at a point near k = (0.43, 0.13, −0.71). Spin–orbit coupling, which is left out, may narrow this gap. In our tests on 202 insulators with thallium, pooled over methods from PBE and r²SCAN to hybrids and G₀W₀, it took 0.15 eV off the gap in the median, and up to 1.0. Here k is in the reciprocal axes of the conventional cell."]}, "run_times": {"this_calculation": ["The learned potential PET-MAD, first guess at the structure, which DFT may not use (32 atoms): 12 s on 4 vCPUs (Intel Xeon).", "VASP, SCAN single point, 2 runs (32 atoms, 6 k-points, spin-polarised, light settings): 6.1 to 6.9 min each on 16 vCPUs.", "The learned potential PET-OMat, finite-difference Hessian to precondition DFT's relaxation, 3 runs (32 atoms): 13 to 17 s each on 4 vCPUs, summing to 46 s.", "VASP, SCAN relaxation, 2 runs (32 atoms, 6 k-points): 14 min (5 steps) and 29 min (7 steps) on 16 vCPUs.", "VASP, SCAN relaxation (32 atoms, 24 k-points, 3 steps): 14 min on 32 vCPUs (Intel Xeon).", "VASP, SCAN single point with band energies (32 atoms, 12 k-points, bands at 153 k-points): 91 min on 16 vCPUs (AMD EPYC).", "Together these used 47 vCPU-hours."]}}